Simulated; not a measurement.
{"formula": "CeGdO2S", "space_group": "P3m1", "property": "effective masses", "method": {"name": "r²SCAN without spin–orbit coupling or phonons, as the bare bands' conductivity masses, averaged over each edge's carriers at 300 K", "program": "The DFT code and BoltzTraP2 26.3.1"}, "notes": ["A carrier's mass is the harmonic mean over directions.", "The distance to the next band is the least at one k-point, among the states within 0.1 eV of the edge.", "A density-of-states mass is that of one band with both spins which would hold as many carriers.", "Spin–orbit coupling on its heavy atoms can change the masses markedly.", "The moments are held in their order, which a real crystal may have lost at 300 K. Another order, even of nearly the same energy, can halve or double a heavy mass.", "Values are capped at 50 mₑ. A heavier mass is only rough, and the interpolation's noise can make it far too light.", "The remaining notes are on the crystal's structure and ground state.", "r²SCAN leaves the 4f electron of trivalent Ce at the Fermi level, which can make an insulator a metal. A partly filled 4f shell has several states in r²SCAN, and a calculation can end in one that is up to 0.1 eV per atom above the lowest.", "Beside the open 4f shell of trivalent Ce, Eu or Yb, the gap in r²SCAN usually opens at the 4f levels, and was 4 to 8 times too narrow in our tests on five oxides.", "r²SCAN can choose the wrong magnetic order, or give one to a crystal that really has none."], "caution": "Some of these results are doubtful; see the notes after them.", "structure": {"cell": {"a": 3.926, "c": 6.774}, "sites": [["Ce", "1a", 0, 0, 0], ["Gd", "1b", "1/3", "2/3", 0.4369], ["O", "1a", 0, 0, 0.3541], ["O", "1b", "1/3", "2/3", 0.0969], ["S", "1c", "2/3", "1/3", 0.7125]], "relaxed_in": "r²SCAN", "starting_structure": "a calculated one from the Open Quantum Materials Database"}, "values": {"electron_mass_mₑ": 4.2, "electron_masses_by_direction_mₑ": {"in the ab plane": 4.2, "along c": 4.2}, "electron_density_of_states_mass_mₑ": 4.4, "effective_density_of_conduction_states_at_300_K_per_cm3": 2.3e+20, "conduction_bottom_at": "K", "distance_to_the_next_conduction_band_of_its_spin_eV": 0.34, "distance_to_the_conduction_bottom_of_the_other_spin_eV": 0.21, "hole_mass_mₑ": 29, "hole_masses_by_direction_mₑ": {"in the ab plane": 20, "along c": "over 50"}, "hole_density_of_states_mass_mₑ": 15, "effective_density_of_valence_states_at_300_K_per_cm3": 1.5e+21, "valence_top_at": "H", "distance_to_the_next_valence_band_of_its_spin_eV": 2.91, "distance_to_the_valence_top_of_the_other_spin_eV": 2.55}, "ground_state": {"method": "r²SCAN", "program": "dft", "energy_above_hull_meV_per_atom": 10, "magnetic_order": "ferrimagnetic", "kind_of_order_is_decided_in_this_method": false}, "notes_on_the_results": {"notes": ["The valence band comes within 0.02 eV of its top at K too.", "Holes, whose edge lies at H: 19.8 mₑ in the ab plane and 250 along c, with a harmonic mean of 28.6. Their band comes within 0.02 eV of that edge at K, where the gap counts as direct. Their density-of-states mass, that of one band with both spins which would hold as many carriers as all their valleys do, is 15.5 mₑ. At the edge's own wavevector, the next band of its spin lies 3.24 eV lower. Among the states within 0.1 eV of the edge, that vertical distance falls to about 2.91 eV. The other spin's edge lies about 2.55 eV lower.", "HSE06 puts the valence top at Γ, so the holes' masses may differ from these.", "HSE06 puts the conduction bottom in the other spin, so the electrons' masses may differ from these.", "The gap of these bands, 0.51 eV, is well under HSE06's, 2.73, so their edges may be other states than the real ones, or have other shapes.", "The conduction band may be cerium's 4f, which r²SCAN misplaces.", "The remaining notes are on the crystal's structure and ground state.", "The magnetic order is undecided, since the lowest states are too close to rank with confidence.", "The gap depends on the order: in r²SCAN and on the same k-points, another state, with opposed spins and no net moment, has a gap that is 0.13 eV wider."], "on_the_method": {"known_error": "We have no test on magnets or on bands as narrow as its electrons' and holes', whose masses depend strongly on the functional, and whose real carriers often hop as small polarons."}}, "run_times": {"this_property": ["r²SCAN single point with band energies, 2 runs (5 atoms, 576 k-points, spin-polarised): 66 s (bands at 76 k-points) and 3.2 min (bands at 116 k-points) on 4 vCPUs.", "r²SCAN single point with band energies, 2 runs (5 atoms, 576 k-points, bands at 320 k-points, spin-polarised): 40 to 46 s each on 16 vCPUs (Intel Xeon).", "BoltzTraP2, band interpolation and Boltzmann transport (5 atoms, 5 bands, 160 irreducible k-points): 5 s on 4 vCPUs (AMD EPYC).", "Together these used 40 vCPU-minutes."]}}